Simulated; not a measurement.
{"formula": "UNp2O6", "space_group": "Immm", "property": "relaxed structure and formation energy", "method": {"name": "r²SCAN", "program": "dft", "known_error": "On compounds of Pa to Cm in our tests, with or without rVV10, it missed over 50 measured formation enthalpies by 0.07 to 0.08 eV per atom and 147 volumes by 2.2% on average."}, "notes": ["One compound that might be among its lowest competing phases, U₄Np₃O₁₄ (structure by analogy, space group C2/m, with 21 atoms in its primitive cell), went uncalculated, so the energy above the hull may be too low.", "A learned potential took the relaxation's first steps, and DFT finished it. No distortion of lower symmetry was looked for, except any that an order of spins or orbitals brings, so the crystal may be unstable against one.", "The values with spin–orbit coupling rest on a further run, with no atom moved and the spins started along c. All the others leave it out. With Pa to Cm we haven't tested the coupling's effect on the formation energy against measurement, and it can differ much between functionals and between programs.", "The hull is built from a list of measured and predicted phases of these elements, in the same method. Most of those were relaxed by a learned potential and then loosely by DFT, which in a few left the potential's cell as it was.", "In our tests the cohesive energies of Th to Cm missed by up to 1 eV per atom.", "A label such as O1 counts that element's sites, in the structure's order.", "Our list of phases has no other structure of this formula, so none was compared.", "A partly filled 5f shell has several states in r²SCAN, and a calculation can end in one that is up to 0.1 eV per atom above the lowest, with another gap and another ranking of the magnetic orders.", "The moments on uranium and neptunium are the spins alone, without the orbital moment, which opposes the spin and is usually as large or larger. The real moments on uranium and neptunium, and their order, may be quite different, or they may vanish.", "Uranium and neptunium have no stable isotopes, so this crystal is radioactive.", "r²SCAN can choose the wrong magnetic order, or give one to a crystal that really has none."], "caution": "Some of these results are doubtful; see the notes after them.", "structure": {"cell": {"a": 3.896, "b": 5.442, "c": 11.368}, "sites": [["U", "2a", 0, 0, 0], ["Np", "4i", 0, 0, 0.3339], ["O", "4h", 0, 0.2489, 0.5], ["O", "8l", 0, 0.2488, 0.1651]], "relaxed_in": "r²SCAN", "before_relaxation": {"source": "a calculated one from the Alexandria database", "space_group": "Immm", "cell": {"a": 3.824, "b": 5.406, "c": 11.456}, "sites": [["U", "2a", 0, 0, 0], ["Np", "4i", 0, 0, 0.3329], ["O", "4h", 0, 0.255, 0.5], ["O", "8l", 0, 0.2474, 0.1643]]}}, "values": {"formation_energy_eV_per_atom": -3.689, "energy_above_hull_meV_per_atom": 4, "cohesive_energy_eV_per_atom": 7.16, "band_gap_eV": 0.31, "gap_is_direct": false, "least_direct_gap_eV": 0.41, "density_g_per_cm3": 11.13, "volume_Å3_per_atom": 13.39, "magnetic_order": "antiferromagnetic", "kind_of_order_is_decided_in_this_method": true, "net_moment_μB_per_formula_unit": 0.0, "formation_energy_with_spin_orbit_eV_per_atom": -3.689, "band_gap_with_spin_orbit_eV": 0.31, "dimensions_of_bonding": 3, "is_polar": false, "nearest_neighbours_Å": {"U–O": 2.31, "Np–O": 2.32}, "neighbours": {"U": "8 O (4 at 2.31 and 4 at 2.38 Å) [UO₈ cube]", "Np": "8 O (2 at 2.32, 2 at 2.35 and 4 at 2.38 Å) [NpO₈ cube]", "O1": "2 Np at 2.32 Å and 2 U at 2.38 Å", "O2": "1 U at 2.31 Å and 3 Np (1 at 2.35 and 2 at 2.38 Å)"}, "shortest_distances_of_other_pairs_Å": {"Np–Np": 3.78, "U–Np": 3.8, "U–U": 3.9}, "lowest_mixture_of_other_formulas": [{"formula": "UNp5O12", "space_group": "C2/m", "share_of_atoms": 0.8, "formation_energy_eV_per_atom": -3.693, "structure_is_by_analogy": true}, {"formula": "UO2", "space_group": "Cmce", "share_of_atoms": 0.2, "formation_energy_eV_per_atom": -3.691, "structure_is_from": "our own calculations"}], "energy_above_that_mixture_meV_per_atom": 4}, "notes_on_the_results": {"notes": ["Through its 8 O, U shares edges with 2 U and 10 Np. Through its 8 O, Np shares edges with 5 U and 7 Np.", "The formation energy is relative to α-U, α-Np and O₂ molecules.", "The relaxed crystal is itself among the listed phases, one from Alexandria.", "In its magnetic order, a distortion strains the crystal by up to 0.9% and shifts atoms by up to 0.02 Å, which is averaged out in the structure that is given. Before that averaging, Np has 8 O at 2.32 to 2.42 Å.", "Its gap is called direct or indirect in the zone of the magnetic cell, which is twice as large as the crystal's primitive cell and folds its bands. r²SCAN puts the filled 5f levels of uranium and neptunium too high and the empty ones too low, so the real gap may be much wider than r²SCAN's, as it was by 1.5 to 2 eV in our tests of three dioxides.", "Spin–orbit coupling changes the gap by at most a third, and on average narrows the direct gaps by under a third of the least one, so the bands are taken not to be inverted by it."]}, "run_times": {"relaxation_and_ground_state": ["The learned potential PET-OMat, first guess at the structure, which DFT may not use (9 atoms): 8 s on 4 vCPUs (AMD EPYC).", "r²SCAN single point, 10 runs: from 7 s (9 atoms, 144 k-points, light settings) to 3.9 min (9 atoms, 240 k-points, spin-polarised, light settings) on 4 vCPUs, summing to 13 min.", "r²SCAN single point, 9 runs (spin-polarised): from 24 s (18 atoms, 72 k-points, light settings) to 5.7 min (18 atoms, 120 k-points, light settings) on 16 vCPUs, summing to 14 min.", "r²SCAN relaxation, 3 runs (spin-polarised): from 2.4 min (9 atoms, 320 k-points, 8 steps) to 6.3 min (9 atoms, 960 k-points, 8 steps) on 16 vCPUs (Intel Xeon), summing to 13 min.", "r²SCAN single point with band energies, 3 runs (18 atoms, spin-polarised): from 58 s (60 k-points, bands at 11 k-points) to 2.6 min (180 k-points, bands at 152 k-points) on 16 vCPUs (Intel Xeon), summing to 5.4 min.", "r²SCAN+SOC single point with band energies, 2 runs (18 atoms, 60 k-points): 9.1 min (bands at 11 k-points) and 19 min (with a search for the band edges over many further k-points) on 16 vCPUs (Intel Xeon).", "Together these used 17 vCPU-hours."]}}